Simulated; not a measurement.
{"formula": "Mg10Si3O14(OH)4", "space_group": "Pnnm", "property": "relaxed structure and ground state", "method": {"name": "revPBE", "program": "dft", "in_general": "The crystal is relaxed with density functional theory in a plane-wave PAW code, using revPBE, a GGA functional, with spin. DFT starts from a learned potential's guess (PET-MAD or PET-OMat) where that lies near the starting structure, and from the starting structure too where the guess goes far. A few collinear magnetic orders are tried wherever a moment survives, and the relaxation keeps the starting symmetry unless such an order lowers it. All this is at 0 K, for perfectly ordered crystals, without zero-point energy, spin–orbit coupling, a Hubbard U or long-range dispersion forces."}, "values": {"volume_Å3_per_atom": 9.42, "density_g_per_cm3": 3.12, "formation_energy_eV_per_atom": -2.306, "band_gap_eV": 4.85, "least_direct_gap_eV": 4.85, "magnetic_order": "none"}, "structure": {"cell": {"a": 5.208, "b": 14.244, "c": 8.89}, "sites": [["Mg", "4e", 0, 0, 0.3415], ["Mg", "4f", 0, 0.5, 0.3217], ["Mg", "4g", 0.3296, 0.1747, 0], ["Mg", "8h", 0.1583, 0.8231, 0.1764], ["H", "8h", 0.0795, 0.1923, 0.3978], ["Si", "2a", 0, 0, 0], ["Si", "4g", 0.0144, 0.3768, 0], ["O", "4g", 0.0082, 0.2595, 0], ["O", "4g", 0.2911, 0.5863, 0], ["O", "4g", 0.3035, 0.9211, 0], ["O", "8h", 0.0189, 0.2474, 0.3415], ["O", "8h", 0.1437, 0.0731, 0.1445], ["O", "8h", 0.1675, 0.4136, 0.1557]], "relaxed_in": "revPBE", "starting_structure": "a published one from the Crystallography Open Database, whose coordinates are uncertain", "before_relaxation": {"space_group": "Pnn2", "cell": {"a": 5.109, "b": 14.024, "c": 8.733}, "sites": [["Mg", "2a", 0, 0, 0], ["Mg", "2a", 0, 0, 0.317], ["Mg", "2b", 0, 0.5, 0.3339], ["Mg", "2b", 0, 0.5, 0.9755], ["Mg", "4c", 0.1539, 0.176, 0.8383], ["Mg", "4c", 0.1642, 0.1775, 0.4873], ["Mg", "4c", 0.1721, 0.3269, 0.1572], ["H", "4c", 0.1, 0.8, 0.0625], ["H", "4c", 0.18, 0.73, 0.2125], ["Si", "2a", 0, 0, 0.6548], ["Si", "4c", 0.0141, 0.6234, 0.6574], ["O", "4c", 0.0048, 0.7402, 0.6555], ["O", "4c", 0.012, 0.7552, 0.0005], ["O", "4c", 0.022, 0.7505, 0.3174], ["O", "4c", 0.144, 0.924, 0.5094], ["O", "4c", 0.147, 0.9298, 0.8006], ["O", "4c", 0.153, 0.5855, 0.5026], ["O", "4c", 0.185, 0.5889, 0.8146], ["O", "4c", 0.1931, 0.5783, 0.1575], ["O", "4c", 0.2088, 0.9153, 0.1689]]}}, "measured": ["Measured at an unlisted temperature: a = 5.089 Å, b = 13.968 Å and c = 8.696 Å (Pacalo and Parise, American Mineralogist 77, 681, 1992; COD 9001445). That crystal was made under high pressure. The relaxed volume is 6.7% larger. In the measured cell, the relaxed fractional coordinates put every atom within 0.10 Å of its measured place.", "The calculation began from the structure of COD 9007379 (Koch-Müller et al., Physics and Chemistry of Minerals, 2005)."], "notes_on_the_results": {"notes": ["Relaxed Mg₁₀Si₃O₁₄(OH)₄: space group Pnnm, 70 atoms in the primitive cell, 9.42 Å³ per atom, 3.12 g/cm³", "The crystal began in space group Pnn2 with 70 atoms in the primitive cell, and ended within 0.03 Å of this higher symmetry.", "Neighbours: Mg1, Mg2 and Mg3 have 6 O at 2.05 to 2.35 Å [MgO₆ octahedron, uneven bonds, angles 72 to 100°]. Mg4 has 6 O at 2.00 to 2.23 Å [MgO₆ octahedron, uneven bonds, angles 74 to 100°]. H has 1 O at 0.98 Å, and faces 1 O at 1.89 Å (O–H···O 177°). Si1 has 6 O (4 at 1.81 and 2 at 1.94 Å) [SiO₆ octahedron]. Si2 has 4 O (1 at 1.67 and 3 at 1.68 Å) [SiO₄ tetrahedron]. O1 and O6 have 1 Si at 1.67 to 1.68 Å and 3 Mg at 2.06 to 2.17 Å. O2 has 1 Si at 1.68 Å and 2 Mg at 2.16 Å. O3 has 1 Si at 1.94 Å and 5 Mg (2 at 2.20, 2 at 2.23 and 1 at 2.35 Å). O4 has 1 H at 0.98 Å and 3 Mg (2 at 2.00 and 1 at 2.05 Å). O5 has 1 Si at 1.81 Å and 4 Mg at 2.15 to 2.18 Å. The shortest Mg–Mg distance is 2.82 Å, Mg–Si 3.02 Å and Si–Si 3.51 Å.", "DFT ends in this structure both from the starting structure and from a learned potential's guess.", "Formation energy: −2.306 eV per atom, from hcp Mg (space group P6_3/mmc), H₂ molecules, Si (space group Fd-3m) and O₂ molecules.", "Magnetism: no moments survive from a start with parallel spins.", "Band gap (revPBE): 4.85 eV, direct, at Γ."]}, "run_times": {"this_calculation": ["The learned potential PET-MAD, first guess at the structure, which DFT may not use (70 atoms): 20 s on 4 vCPUs (AMD EPYC).", "revPBE single point, 3 runs (70 atoms): from 13 s (60 k-points) to 43 s (16 k-points, spin-polarised) on 16 vCPUs (AMD EPYC), summing to 72 s.", "revPBE relaxation, 2 runs (70 atoms): 30 s (12 k-points, 10 steps) and 33 s (16 k-points, 8 steps) on 16 vCPUs (AMD EPYC).", "revPBE single point with band energies, 2 runs (70 atoms, 16 k-points): 8 s (bands at 5 k-points) and 29 s (bands at 46 k-points) on 16 vCPUs (AMD EPYC).", "Together these used 47 vCPU-minutes."]}}